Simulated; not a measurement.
{"title": "SnH₄(g) + H* → SnH₃* + H₂(g), at a surface Si atom at a step's edge on H-covered Si(001)-2×1 with unrebonded SB steps", "sort": "exchange with a surface group", "process": "epitaxy on Si from the vapour, or its doping, pretreatment or contamination", "equation": "SnH₄(g) + H* → SnH₃* + H₂(g)", "surface": "H-covered Si(001)-2×1 with unrebonded SB steps: a strip of the top layer, three dimers long, that repeats every eight surface spacings. The steps cross its dimer rows, and each atom of their edges keeps a dangling bond. Each dangling bond bears H. The site is a surface Si atom at a step's edge. In the equation, * marks a group on the surface.", "molecules": ["stannane"], "series": [{"series": "exchange with a surface group, as the face changes (reaction: SnH₄(g) + H* → SnH₃* + H₂(g); crystal: Si; cover of the other sites: H)", "what_changes": "the face", "here": "(001)-2×1 with unrebonded SB steps, at a surface Si atom at a step's edge"}, {"series": "exchange with a surface group, as the reaction changes (crystal: Si; face: (001)-2×1 with unrebonded SB steps; cover of the other sites: H; at a surface Si atom at a step's edge)", "what_changes": "the reaction", "here": "SnH₄(g) + H* → SnH₃* + H₂(g)"}], "method": {"slab": "The slab has 7 atomic layers, and was built at the bulk's r²SCAN+rVV10 lattice constants. Its lowest two layers are held, as is the underside's ending of H. The top's reconstruction and cover were chosen, and weren't tested against others. For this record DFT relaxed all but the 128 held atoms of the slab's 304 (Si₂₀₄H₁₀₀), in a periodic cell of 15.37 by 30.75 Å at 90° (4.73 nm²) that is 27.5 Å high.", "dft": "Plane-wave PAW DFT in our DFT code, with a cutoff of 510 eV (around which the plane waves fade out), the single k-point (0.25, 0.25), Gaussian smearing of 0.02 eV and a dipole correction. Each gas is one molecule in a box, at the same cutoff. Structures were converged on r²SCAN+rVV10's own forces, to 0.03 eV/Å unless a doubt says otherwise, by our optimiser, in which a learned potential only chooses the next point. Each energy is then a single point with a search for lower electronic states, magnetic ones included. The values in HSE06-D3(BJ), rev-vdW-DF2, RPBE and ωB97M-V are such single points on r²SCAN+rVV10's structures, and not those methods' own minima or saddles. RPBE has no dispersion term, so can put a state that dispersion binds, as it does a large adsorbed molecule, far too high.", "search": "Paths were searched with the potential PET-MAD (PET-MAD-S 1.6, learned from r²SCAN without spin), with D3(BJ) added. From 2 choices of reacting atoms it relaxed 144 poses with the bonds half made, tried to climb from 22 of them to saddles, and drove the bonds from 10 other starts, and found 8 paths, repeats included. The choices were of these sorts: the two bonds swap partners; the molecule's Sn atom gives one of its own H atoms to the leaving group, and takes the surface's. 2 of the lowest paths were then tried in DFT. The record gives one that runs downhill from the gas if there is one, and otherwise the lowest, preferring those without side reactions. Each saddle has a negative curvature in DFT, and was followed down on both sides. A lower path, or another reaction altogether, may exist. Any barrier between the gas and the path's start wasn't searched for in DFT.", "clusters": "A value “on a cluster” is the slab's in ωB97M-V, plus the named method's less ωB97M-V's on H14Si4Sn, which is cut from each structure around the reacting atoms, with H on its 8 cut bonds. A gas is its own cluster. Those runs are our DFT code's, all-electron and scalar-relativistic, with the functionals in x2c-TZVPPall with added diffuse functions, and with no counterpoise correction. CCSD(T) is on restricted Hartree–Fock orbitals, with a frozen core and frozen natural orbitals, in x2c-TZVPPall, and MP2 adds the step to x2c-QZVPPall with diffuse functions, without extrapolating. Whatever the cluster leaves out, such as most of a molecule's binding by dispersion, stays the hybrid's. As a test of the cut, the change from r²SCAN+rVV10 to ωB97M-V in the barrier differs by 0.00 eV between cluster and slab, or 0% of that value.", "zero_point_terms": "They are harmonic, from the vibrations of 11 atoms at and around the reacting bonds, with all the others held. Each is for r²SCAN+rVV10's own states, and needn't suit a method whose value is between others.", "warnings": "The optimiser's points go through the program's interface for dynamics, which can warn of a trajectory's energy whenever the search jumps to an unrelated structure. A real change of electronic state at a given structure shows against its single point, and is then listed as a doubt."}, "known_errors": ["This sort of step hasn't been checked against measurements. Where 17 of our saddles' energies from the gas were set against experiments, mostly for small molecules on silicon and metals, r²SCAN+rVV10 was off by 0.38 eV on average (70% of their mean size), and too low in 16. On the same structures the error was 0.30 eV (55%) in rev-vdW-DF2, 0.28 eV (51%) in RPBE.", "In 94 random steps of this kind, a second search with two to four times the tries found a path more than 0.1 eV lower, or one with no barrier, in 6, where barriers averaged 1.0 eV. Six slower ones hadn't ended, and neither search can find a mechanism that wasn't among its routes.", "On our structures, mostly of non-metals, VASP's single points repeated 133 of r²SCAN+rVV10's barriers to 0.008 eV on average (1% of their mean size), and 159 reaction energies to 0.012 eV (1%). A finer k-mesh moved such values by under 0.01 eV on average (under 1%), and by 0.17 eV at most.", "Energies are electronic ones, extrapolated to no smearing, with no zero-point, thermal or entropy terms and no spin–orbit coupling. They hold for this slab and coverage, and the slab's size wasn't varied for this case."], "reacting_bonds": {"site_and_mechanism": "the molecule's Sn atom gives one of its own H atoms to the leaving group, and takes the surface's", "bonds_to_form": ["Sn305–Si27", "Sn305–H303", "H307–H306"], "bonds_to_break": ["Sn305–H306", "Sn305–H307", "Si27–H303"]}, "outcome": "Three saddles were found on the path.", "values": [{"quantity": "barrier", "definition": "The energy of saddle 1 less that of the path's start. It's the path's largest rise from a minimum to a later saddle.", "eV": {"r²SCAN+rVV10": 2.0, "CCSD(T) on a cluster": 2.12, "HSE06-D3(BJ)": 2.09, "rev-vdW-DF2": 1.84, "RPBE": 1.89, "ωB97M-V": 2.25}, "agreement": "The slab's 4 methods with dispersion span 0.41 eV, or 20% of r²SCAN+rVV10's value.", "zero_point_term_to_add_eV": {"r²SCAN+rVV10": -0.1}}, {"quantity": "saddle's energy from the gas", "definition": "The energy of saddle 1 less that of the reactants apart. It's negative where the saddle lies below the gas's level.", "eV": {"r²SCAN+rVV10": 1.78, "CCSD(T) on a cluster": 1.82, "HSE06-D3(BJ)": 1.74, "rev-vdW-DF2": 1.62, "RPBE": 2.07, "ωB97M-V": 1.94}, "agreement": "The slab's 4 methods with dispersion agree on the sign, and span 0.32 eV, or 18% of r²SCAN+rVV10's value. RPBE, without dispersion, has the same sign as r²SCAN+rVV10.", "zero_point_term_to_add_eV": {"r²SCAN+rVV10": -0.07}}, {"quantity": "reverse barrier", "definition": "The energy of saddle 1 less that of the path's end. It's the largest such rise on the way back from the path's end.", "eV": {"r²SCAN+rVV10": 2.15, "CCSD(T) on a cluster": 2.27, "HSE06-D3(BJ)": 2.31, "rev-vdW-DF2": 2.01, "RPBE": 1.89, "ωB97M-V": 2.33}, "agreement": "The slab's 4 methods with dispersion span 0.32 eV, or 15% of r²SCAN+rVV10's value.", "zero_point_term_to_add_eV": {"r²SCAN+rVV10": -0.05}}, {"quantity": "largest rise", "definition": "Each method's own largest rise from one state to a later one, between the reactants and the products, among the states that it calculated. In r²SCAN+rVV10 it's from the path's start to saddle 1.", "eV": {"r²SCAN+rVV10": 2.0, "CCSD(T) on a cluster": 2.12, "HSE06-D3(BJ)": 2.09, "rev-vdW-DF2": 1.84, "RPBE": 2.07, "ωB97M-V": 2.25}, "agreement": "The slab's 4 methods with dispersion span 0.41 eV, or 20% of r²SCAN+rVV10's value.", "zero_point_term_to_add_eV": {"r²SCAN+rVV10": -0.1}}, {"quantity": "adsorption energy", "definition": "The energy of the path's start less that of the reactants apart. It's negative where the gas binds, before it reacts. Only places near the reacting sites were searched.", "eV": {"r²SCAN+rVV10": -0.22, "CCSD(T) on a cluster": -0.31, "HSE06-D3(BJ)": -0.35, "rev-vdW-DF2": -0.22, "RPBE": 0.18, "ωB97M-V": -0.31}, "agreement": "The slab's 4 methods with dispersion agree on the sign, and span 0.13 eV, or 59% of r²SCAN+rVV10's value. RPBE, without dispersion, has the opposite sign to r²SCAN+rVV10.", "zero_point_term_to_add_eV": {"r²SCAN+rVV10": 0.03}}, {"quantity": "reaction energy", "definition": "The energy of the products apart less that of the reactants apart. It's negative where the step releases energy. The surface after was relaxed from this path's end, and may not be in its lowest form.", "eV": {"r²SCAN+rVV10": -0.33, "CCSD(T) on a cluster": -0.38, "HSE06-D3(BJ)": -0.5, "rev-vdW-DF2": -0.34, "RPBE": 0.09, "ωB97M-V": -0.32}, "agreement": "The slab's 4 methods with dispersion agree on the sign, and span 0.18 eV, or 55% of r²SCAN+rVV10's value. RPBE, without dispersion, has the opposite sign to r²SCAN+rVV10.", "zero_point_term_to_add_eV": {"r²SCAN+rVV10": -0.07}}, {"quantity": "reaction energy before anything leaves", "definition": "The energy of the path's end less that of the reactants apart.", "eV": {"r²SCAN+rVV10": -0.37, "CCSD(T) on a cluster": -0.46, "HSE06-D3(BJ)": -0.57, "rev-vdW-DF2": -0.39, "RPBE": 0.18, "ωB97M-V": -0.4}, "agreement": "The slab's 4 methods with dispersion agree on the sign, and span 0.20 eV, or 54% of r²SCAN+rVV10's value. RPBE, without dispersion, has the opposite sign to r²SCAN+rVV10.", "zero_point_term_to_add_eV": {"r²SCAN+rVV10": -0.02}}, {"quantity": "desorption energy of what leaves", "definition": "The energy of the products apart less that of the path's end. It includes the surface's relaxation afterwards, and no barrier to it was searched for.", "eV": {"r²SCAN+rVV10": 0.04, "CCSD(T) on a cluster": 0.08, "HSE06-D3(BJ)": 0.08, "rev-vdW-DF2": 0.05, "RPBE": -0.09, "ωB97M-V": 0.08}, "agreement": "The slab's 4 methods with dispersion agree on the sign, and span 0.04 eV. RPBE, without dispersion, has the opposite sign to r²SCAN+rVV10.", "zero_point_term_to_add_eV": {"r²SCAN+rVV10": -0.05}}], "rate_constants": {"about": "log₁₀ of rates in s⁻¹ over one saddle at one site, by harmonic transition-state theory. Each takes its method's energies, and r²SCAN+rVV10's quantum vibrations of the atoms that the zero-point terms cover, with those under 50 cm⁻¹ raised to that. The spread is that of the methods with dispersion. It isn't the whole error, since tunnelling, other paths, anharmonic motion and the other atoms' entropy are left out. None is given where a barrier is too low for the theory, or from a molecule that the method binds by under 3kT. They haven't been checked against measurements, and aren't rates of growth or etching.", "tables": [{"of": "From the gas over saddle 1. It's for a free site and an ideal gas at 1 Torr, and holds while adsorbed molecules mostly desorb again. None is given where they would mostly fill the site.", "rates": [{"celsius": 400, "log10_per_second": {"r²SCAN+rVV10": -9.1, "CCSD(T) on a cluster": -9.3, "HSE06-D3(BJ)": -8.8, "rev-vdW-DF2": -7.9, "RPBE": -11.3, "ωB97M-V": -10.3}, "spread_in_decades": 2.4}, {"celsius": 600, "log10_per_second": {"r²SCAN+rVV10": -5.9, "CCSD(T) on a cluster": -6.1, "HSE06-D3(BJ)": -5.7, "rev-vdW-DF2": -5.0, "RPBE": -7.6, "ωB97M-V": -6.8}, "spread_in_decades": 1.8}, {"celsius": 800, "log10_per_second": {"r²SCAN+rVV10": -3.8, "CCSD(T) on a cluster": -4.0, "HSE06-D3(BJ)": -3.7, "rev-vdW-DF2": -3.1, "RPBE": -5.2, "ωB97M-V": -4.6}, "spread_in_decades": 1.5}, {"celsius": 1000, "log10_per_second": {"r²SCAN+rVV10": -2.4, "CCSD(T) on a cluster": -2.5, "HSE06-D3(BJ)": -2.3, "rev-vdW-DF2": -1.8, "RPBE": -3.6, "ωB97M-V": -3.0}, "spread_in_decades": 1.2}]}, {"of": "From the path's start over saddle 1. The molecule can desorb instead, so this doesn't rank gases by how readily they react.", "rates": [{"celsius": 400, "log10_per_second": {"r²SCAN+rVV10": -1.1, "CCSD(T) on a cluster": -2.0, "HSE06-D3(BJ)": -1.8, "rev-vdW-DF2": 0.1, "RPBE": null, "ωB97M-V": -2.9}, "spread_in_decades": 3.0}, {"celsius": 600, "log10_per_second": {"r²SCAN+rVV10": null, "CCSD(T) on a cluster": 1.6, "HSE06-D3(BJ)": 1.7, "rev-vdW-DF2": null, "RPBE": null, "ωB97M-V": 0.9}}, {"celsius": 800, "log10_per_second": {"r²SCAN+rVV10": null, "CCSD(T) on a cluster": 3.8, "HSE06-D3(BJ)": 3.9, "rev-vdW-DF2": null, "RPBE": null, "ωB97M-V": 3.2}}]}]}, "notes": ["Where two minima follow each other on the path, the saddle between them wasn't located. They can differ in conformation or in bonding."], "states": {"about": "All of these are r²SCAN+rVV10's, unless a key names another method. An atom's number is its place in the cell, and a bonded neighbour is any atom within about 1.3 times the sum of the covalent radii, which at a saddle can be a mere contact. Energies count from the surface before the step, with any arriving gas far away. An imaginary wavenumber is from DFT's curvature along a direction that the optimiser's model gave, so its size is a lower limit. Stiff vibrations are the harmonic ones above 1300 cm⁻¹, of the atoms around the reacting bonds alone. Bader's charges are left out where their basins were doubtful, and on a slab with covalent bonds between like atoms, where their signs can mislead. Löwdin's are on another scale, and are too positive by the electrons that their orbitals miss, as their mean shows. A slab's gap and edges are those of the whole thin slab at its k-points, surface states and underside included, so they aren't the material's own. Those points omit Γ, so they can overstate even the slab's gap, and serve only to compare states. Where a molecule has no bound empty level, its LUMO is a state of its box. The dipole is the whole cell's, and is positive where its positive end is on top.", "in_order": [{"state": "the surface before the step", "is": "a minimum", "lengths_Å": {"Si27–H303": 1.5}, "stiff_vibrations_per_cm": [2137, 2161], "bonded_neighbours_Å": {"Si27": "H303 1.50, Si59 2.34, Si3 2.36, Si58 2.36", "H303": "Si27 1.50"}, "loewdin_charges_e": {"Si27": 0.14, "H303": -0.05, "mean of all atoms": 0.04}, "gap_eV": {"r²SCAN+rVV10": 1.98, "HSE06-D3(BJ)": 2.43}, "band_edges_from_the_vacuum_eV": {"r²SCAN+rVV10": {"highest_filled": -5.4, "lowest_empty": -3.42}, "HSE06-D3(BJ)": {"highest_filled": -5.65, "lowest_empty": -3.22}}, "dipole_e_Å": 0.44}, {"state": "the arriving gas", "is": "a molecule of SnH₄", "lengths_Å": {"H307–H306": 2.78, "Sn305–H306": 1.7, "Sn305–H307": 1.71}, "stiff_vibrations_per_cm": [1944, 1950, 1950, 1950], "bonded_neighbours_Å": {"Sn305": "H306 1.70, H308 1.70, H309 1.71, H307 1.71", "H306": "Sn305 1.70", "H307": "Sn305 1.71"}, "loewdin_charges_e": {"Sn305": 0.6, "H306": -0.1, "H307": -0.1, "mean of all atoms": 0.04}, "homo_lumo_gap_eV": {"r²SCAN+rVV10": 7.91, "HSE06-D3(BJ)": 8.1}}, {"state": "the path's start", "is": "a minimum", "energy_eV": -0.22, "lengths_Å": {"Sn305–Si27": 4.39, "Sn305–H303": 3.54, "H307–H306": 2.79, "Sn305–H306": 1.7, "Sn305–H307": 1.71, "Si27–H303": 1.5}, "stiff_vibrations_per_cm": [1926, 1938, 1944, 1951, 2138, 2164], "bonded_neighbours_Å": {"Si27": "H303 1.50, Si59 2.34, Si3 2.36, Si58 2.37", "H303": "Si27 1.50", "Sn305": "H306 1.70, H307 1.71, H308 1.71, H309 1.71", "H306": "Sn305 1.70", "H307": "Sn305 1.71"}, "loewdin_charges_e": {"Si27": 0.13, "H303": -0.06, "Sn305": 0.58, "H306": -0.11, "H307": -0.1, "mean of all atoms": 0.04}, "gap_eV": {"r²SCAN+rVV10": 1.97, "HSE06-D3(BJ)": 2.43}, "dipole_e_Å": 0.45}, {"state": "saddle 1", "is": "a saddle", "energy_eV": 1.78, "lengths_Å": {"Sn305–Si27": 4.23, "Sn305–H303": 3.27, "H307–H306": 1.37, "Sn305–H306": 1.73, "Sn305–H307": 1.9, "Si27–H303": 1.5}, "angles_deg": {"H306–Sn305–Si27": 103, "H307–Sn305–Si27": 122, "H303–Si27–Sn305": 42, "H306–Sn305–H303": 98, "H307–Sn305–H303": 129, "Si27–H303–Sn305": 121, "Sn305–H306–H307": 74, "Sn305–H307–H306": 61}, "imaginary_wavenumber_per_cm": 1227, "stiff_vibrations_per_cm": [1413, 1860, 1900, 1921, 2128, 2156], "bonded_neighbours_Å": {"Si27": "H303 1.50, Si59 2.34, Si3 2.36, Si58 2.37", "H303": "Si27 1.50", "Sn305": "H308 1.71, H309 1.71, H306 1.73, H307 1.90", "H306": "Sn305 1.73", "H307": "Sn305 1.90"}, "loewdin_charges_e": {"Si27": 0.13, "H303": -0.06, "Sn305": 0.26, "H306": 0.04, "H307": 0.0, "mean of all atoms": 0.04}, "gap_eV": {"r²SCAN+rVV10": 1.97, "HSE06-D3(BJ)": 2.43}, "dipole_e_Å": 0.42}, {"state": "intermediate 1", "is": "a minimum", "energy_eV": 0.3, "lengths_Å": {"Sn305–Si27": 3.24, "Sn305–H303": 2.13, "H307–H306": 0.75, "Sn305–H306": 2.79, "Sn305–H307": 2.8, "Si27–H303": 1.55}}, {"state": "saddle 2", "is": "a saddle", "energy_eV": 0.57, "lengths_Å": {"Sn305–Si27": 3.6, "Sn305–H303": 2.79, "H307–H306": 0.76, "Sn305–H306": 2.41, "Sn305–H307": 2.44, "Si27–H303": 1.5}, "angles_deg": {"H306–Sn305–Si27": 168, "H307–Sn305–Si27": 161, "H303–Si27–Sn305": 47, "H306–Sn305–H303": 145, "H307–Sn305–H303": 149, "Si27–H303–Sn305": 110, "Sn305–H306–H307": 84, "Sn305–H307–H306": 78}, "imaginary_wavenumber_per_cm": 45, "stiff_vibrations_per_cm": [1698, 1714, 2106, 2170, 4147], "bonded_neighbours_Å": {"Si27": "H303 1.50, Si59 2.34, Si3 2.37, Si58 2.37", "H303": "Si27 1.50", "Sn305": "H308 1.77, H309 1.78", "H306": "H307 0.76", "H307": "H306 0.76"}, "loewdin_charges_e": {"Si27": 0.11, "H303": -0.05, "Sn305": 0.23, "H306": 0.06, "H307": 0.1, "mean of all atoms": 0.04}, "gap_eV": {"r²SCAN+rVV10": 1.97, "HSE06-D3(BJ)": 2.42}, "dipole_e_Å": 0.44}, {"state": "intermediate 2", "is": "a minimum", "energy_eV": 0.38, "lengths_Å": {"Sn305–Si27": 3.52, "Sn305–H303": 3.26, "H307–H306": 0.75, "Sn305–H306": 2.72, "Sn305–H307": 2.75, "Si27–H303": 1.49}, "other_bonds_since_the_reactants": "Si3–Sn305 formed"}, {"state": "intermediate 3", "is": "a minimum", "energy_eV": 0.4, "lengths_Å": {"Sn305–Si27": 2.98, "Sn305–H303": 2.2, "H307–H306": 0.74, "Sn305–H306": 3.99, "Sn305–H307": 3.8, "Si27–H303": 1.55}}, {"state": "saddle 3", "is": "a saddle", "energy_eV": 0.96, "lengths_Å": {"Sn305–Si27": 2.6, "Sn305–H303": 1.89, "H307–H306": 0.74, "Sn305–H306": 4.37, "Sn305–H307": 3.92, "Si27–H303": 1.99}, "angles_deg": {"H306–Sn305–Si27": 103, "H307–Sn305–Si27": 104, "H303–Si27–Sn305": 46, "H306–Sn305–H303": 125, "H307–Sn305–H303": 119, "Si27–H303–Sn305": 84, "Sn305–H306–H307": 49, "Sn305–H307–H306": 123}, "imaginary_wavenumber_per_cm": 503, "stiff_vibrations_per_cm": [1413, 1848, 1875, 2177, 4414], "bonded_neighbours_Å": {"Si27": "Si3 2.36, Si59 2.38, Si58 2.39, Sn305 2.60", "H303": "Sn305 1.89", "Sn305": "H308 1.72, H309 1.72, H303 1.89, Si27 2.60", "H306": "H307 0.74", "H307": "H306 0.74"}, "loewdin_charges_e": {"Si27": 0.11, "H303": -0.07, "Sn305": 0.27, "H306": 0.04, "H307": 0.04, "mean of all atoms": 0.04}, "gap_eV": {"r²SCAN+rVV10": 1.95, "HSE06-D3(BJ)": 2.37}, "dipole_e_Å": 0.39}, {"state": "the path's end", "is": "a minimum", "energy_eV": -0.37, "lengths_Å": {"Sn305–Si27": 2.59, "Sn305–H303": 1.71, "H307–H306": 0.74, "Sn305–H306": 5.81, "Sn305–H307": 5.09, "Si27–H303": 3.65}, "stiff_vibrations_per_cm": [1887, 1906, 1920, 2165, 4390], "bonded_neighbours_Å": {"Si27": "Si59 2.36, Si3 2.36, Si58 2.37, Sn305 2.59", "H303": "Sn305 1.71", "Sn305": "H308 1.71, H303 1.71, H309 1.72, Si27 2.59", "H306": "H307 0.74", "H307": "H306 0.74"}, "loewdin_charges_e": {"Si27": -0.06, "H303": -0.09, "Sn305": 0.46, "H306": 0.03, "H307": 0.03, "mean of all atoms": 0.04}, "gap_eV": {"r²SCAN+rVV10": 1.97, "HSE06-D3(BJ)": 2.43}, "dipole_e_Å": 0.4}, {"state": "the surface after the step", "is": "a minimum", "lengths_Å": {"Sn305–Si27": 2.59, "Sn305–H303": 1.71, "Si27–H303": 3.65}, "stiff_vibrations_per_cm": [1891, 1905, 1918, 2162], "bonded_neighbours_Å": {"Si27": "Si59 2.36, Si3 2.36, Si58 2.37, Sn305 2.59", "H303": "Sn305 1.71", "Sn305": "H303 1.71, H308 1.71, H309 1.72, Si27 2.59"}, "loewdin_charges_e": {"Si27": -0.06, "H303": -0.09, "Sn305": 0.46, "mean of all atoms": 0.04}, "gap_eV": {"r²SCAN+rVV10": 1.97, "HSE06-D3(BJ)": 2.43}, "band_edges_from_the_vacuum_eV": {"r²SCAN+rVV10": {"highest_filled": -5.41, "lowest_empty": -3.44}, "HSE06-D3(BJ)": {"highest_filled": -5.67, "lowest_empty": -3.24}}, "dipole_e_Å": 0.4}, {"state": "the leaving gas", "is": "a molecule of H₂", "lengths_Å": {"H307–H306": 0.74}, "stiff_vibrations_per_cm": [4430], "bonded_neighbours_Å": {"H306": "H307 0.74", "H307": "H306 0.74"}, "loewdin_charges_e": {"H306": 0.04, "H307": 0.04, "mean of all atoms": 0.04}, "homo_lumo_gap_eV": {"r²SCAN+rVV10": 10.91, "HSE06-D3(BJ)": 11.49}}]}, "structures": {"about": "Positions in Å of the reacting groups and the atoms that hold them, with the vacuum along +z. The slab is periodic in its plane, so two bonded atoms may be printed a cell apart. The minima and saddles are r²SCAN+rVV10's.", "the path's start": "Si3 8.41 15.39 15.00; Si27 7.77 13.48 13.77; Si58 5.77 13.48 12.50; Si59 9.61 13.39 12.33; H303 7.81 12.25 14.63; Sn305 5.40 12.12 17.22; H306 5.81 10.80 16.22; H307 3.73 12.10 17.55; H308 6.28 12.04 18.68; H309 5.80 13.57 16.40", "saddle 1": "Si3 8.41 15.38 15.00; Si27 7.77 13.48 13.76; Si58 5.77 13.48 12.50; Si59 9.62 13.39 12.32; H303 7.81 12.25 14.62; Sn305 5.84 11.96 17.21; H306 4.74 10.79 16.56; H307 3.96 11.68 17.26; H308 5.79 11.97 18.92; H309 5.50 13.51 16.56", "saddle 2": "Si3 8.42 15.39 15.00; Si27 7.77 13.49 13.75; Si58 5.76 13.47 12.50; Si59 9.62 13.39 12.32; H303 7.84 12.25 14.59; Sn305 6.38 12.59 16.95; H306 5.80 11.61 19.07; H307 6.17 12.20 19.35; H308 8.05 12.35 17.47; H309 6.28 14.13 17.83", "saddle 3": "Si3 8.43 15.48 14.99; Si27 7.73 13.53 13.87; Si58 5.77 13.49 12.51; Si59 9.59 13.36 12.40; H303 8.87 12.48 15.11; Sn305 7.27 12.27 16.10; H306 5.46 15.34 18.64; H307 6.16 15.12 18.57; H308 7.60 10.64 16.51; H309 7.91 13.24 17.38", "the path's end": "Si3 8.42 15.46 14.96; Si27 7.73 13.52 13.82; Si58 5.76 13.50 12.50; Si59 9.59 13.35 12.39; H303 8.67 11.24 16.51; Sn305 7.29 12.03 15.89; H306 5.64 17.55 16.68; H307 5.96 16.88 16.71; H308 6.02 10.91 15.64; H309 6.73 13.14 17.08"}, "run_times": ["relaxations with the learned potential PET-MAD and D3(BJ) (304 atoms): 45 s on 8 vCPUs (AMD EPYC).", "search for the step's paths with the learned potential PET-MAD and D3(BJ) (309 atoms): 17,211 s on 16 vCPUs (Intel Xeon).", "r²SCAN+rVV10 relaxation in our DFT code, with the learned potential PET-MAD choosing the steps, 4 runs (304 to 309 atoms): 172 to 264 s each on 16 vCPUs (AMD EPYC, Intel Xeon).", "a run of our DFT code that needed more memory, 14 runs (304 to 309 atoms): 141 to 326 s each on 16 vCPUs (AMD EPYC, AMD EPYC 9755, Intel Xeon, Intel Xeon 6975P-C).", "r²SCAN+rVV10 single point in our DFT code, with a search for lower electronic states, 12 runs (304 to 309 atoms): 162 to 749 s each on 32 vCPUs (AMD EPYC, Intel Xeon).", "r²SCAN+rVV10 relaxation of a molecule in our DFT code, with the learned potential PET-MAD choosing the steps, 2 runs (2 to 5 atoms): 16 to 17 s each on 8 vCPUs (AMD EPYC, Intel Xeon).", "r²SCAN+rVV10 single point of a molecule in our DFT code, with a search for lower electronic states, 2 runs (2 to 5 atoms): 17 to 35 s each on 8 vCPUs (AMD EPYC, Intel Xeon).", "r²SCAN+rVV10 search for saddles and their ends in our DFT code, with the learned potential PET-MAD choosing the steps (309 atoms): 45,164 s on 16 vCPUs (Intel Xeon).", "rev-vdW-DF2 single point of a molecule in our DFT code, with a search for lower electronic states, 2 runs (2 to 5 atoms): 12 to 18 s each on 8 vCPUs (AMD EPYC, Intel Xeon).", "RPBE single point of a molecule in our DFT code, with a search for lower electronic states, 2 runs (2 to 5 atoms): 8 to 11 s each on 8 vCPUs (AMD EPYC, Intel Xeon).", "HSE06-D3(BJ) single point of a molecule in our DFT code, with a search for lower electronic states, 2 runs (2 to 5 atoms): 15 to 19 s each on 8 vCPUs (AMD EPYC, Intel Xeon).", "ωB97M-V single point of a molecule in our DFT code, with a search for lower electronic states, 2 runs (2 to 5 atoms): 51 to 65 s each on 8 vCPUs (AMD EPYC, Intel Xeon).", "rev-vdW-DF2 single point in our DFT code, with a search for lower electronic states (304 atoms): 209 s on 32 vCPUs (Intel Xeon).", "RPBE single point in our DFT code, with a search for lower electronic states (304 atoms): 386 s on 16 vCPUs (AMD EPYC).", "HSE06-D3(BJ) single point in our DFT code, with a search for lower electronic states (304 atoms): 48 s on one H100.", "ωB97M-V single point in our DFT code, with a search for lower electronic states (304 atoms): 264 s on one H200.", "rev-vdW-DF2 single points on 6 structures in our DFT code, with a search for lower electronic states (309 atoms): 1,169 s on 32 vCPUs (AMD EPYC).", "RPBE single points on 6 structures in our DFT code, with a search for lower electronic states (309 atoms): 5,105 s on 16 vCPUs (Intel Xeon).", "HSE06-D3(BJ) single points on 6 structures in our DFT code, with a search for lower electronic states (309 atoms): 321 s on one H100.", "ωB97M-V single points on 6 structures in our DFT code, with a search for lower electronic states (309 atoms): 1,913 s on one H100.", "r²SCAN+rVV10 force constants by finite differences in our DFT code, 7 runs (304 to 309 atoms): 1,879 to 7,712 s each on 16 vCPUs (AMD EPYC, Intel Xeon).", "r²SCAN+rVV10 force constants by finite differences in our DFT code, 2 runs (2 to 5 atoms): 36 to 55 s each on 8 vCPUs (AMD EPYC, Intel Xeon).", "single points of a molecule or a capped cluster in HSE06-D3(BJ), ωB97M-V, r²SCAN+rVV10, in a triple-zeta basis, in our DFT code, 9 runs (2 to 19 atoms): 6 to 23 s each on 8 vCPUs (AMD EPYC, Intel Xeon).", "CCSD(T) of a molecule or a capped cluster in a triple-zeta basis, with MP2 in a quadruple-zeta one, in our DFT code, 3 runs (2 to 14 atoms): 6 to 83 s each on 8 vCPUs (AMD EPYC, Intel Xeon).", "CCSD(T) of a molecule or a capped cluster in a triple-zeta basis, with MP2 in a quadruple-zeta one, in our DFT code, 6 runs (17 to 19 atoms): 45 to 133 s each on 16 vCPUs (AMD EPYC, Intel Xeon)."]}